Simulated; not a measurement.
{"formula": "SrCl6F2", "space_group": "P-1", "property": "Bader charges", "method": {"name": "r²SCAN+rVV10, with Bader's analysis of the density", "program": "our DFT code", "known_error": "In our tests on over 100 crystals, our DFT code's and VASP's mean charges of an element differed by 0.01 e in the median, and by about 0.3 e at most, in perchlorates, where our DFT code's match a calculation with all the electrons."}, "notes": ["Sites are numbered by element in the order of the structure's list, and are given only where an element's atoms differ by 0.05 e or more.", "A Bader charge is not an oxidation state: in a salt it's usually smaller, and in an alloy it also counts how the atoms share the space.", "Our own script averages the atoms' charges, and gives any maximum of the density on a bond between two like atoms of a non-metal or metalloid to those atoms.", "The remaining notes are on the crystal's structure and ground state.", "The gap of a halide in r²SCAN+rVV10 is typically 25 to 35% too narrow, by our tests."], "caution": "The crystal's structure or ground state is in some doubt; see the notes after the results.", "structure": {"cell": {"a": 4.021, "b": 4.334, "c": 15.324, "alpha": 77.28, "beta": 74.34, "gamma": 58.28}, "sites": [["Sr", "1a", 0, 0, 0], ["Cl", "2i", -0.14, 0.8467, 0.6979], ["Cl", "2i", 0.4691, 0.2106, 0.5251], ["Cl", "2i", 0.0832, 0.6244, 0.8142], ["F", "2i", 0.3678, 0.3544, 0.951]], "relaxed_in": "r²SCAN+rVV10", "starting_structure": "a calculated one from the Alexandria database"}, "values": {"mean_charges_e": {"Sr": 1.73, "Cl": -0.02, "F": -0.81}, "charges_of_unlike_sites_e": {"Cl1": -0.05, "Cl2": 0.02, "Cl3": -0.02}, "mean_basin_volumes_Å3": {"Sr": 18.3, "Cl": 28.1, "F": 15.0}}, "ground_state": {"method": "r²SCAN+rVV10", "program": "our DFT code", "energy_above_hull_meV_per_atom": 106, "magnetic_order": "none"}, "notes_on_the_results": {"notes": ["The remaining notes are on the crystal's structure and ground state.", "The crystal's relaxation moved far from the starting structure.", "Started from a learned potential's guess instead, DFT relaxes the crystal into another form, with space group P-1 and 23.81 Å³ per atom, which is 43 meV per atom lower.", "Another structure of this formula, one from Alexandria in space group P-1 too but with its atoms arranged differently, lies 43 meV per atom below the crystal."]}, "run_times": {"this_property": ["Our DFT code, r²SCAN+rVV10 single point with Bader charges (9 atoms, 180 k-points): 12 s on 16 vCPUs (Intel Xeon)."]}}